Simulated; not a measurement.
{"formula": "Na2NiRh2S6", "space_group": "C2/m", "property": "relaxed structure and formation energy", "method": {"name": "r²SCAN", "program": "dft", "known_error": "On compounds other than oxides and halides in our tests, it missed measured formation enthalpies by 0.06 eV per atom and volumes by 1.6% on average. Its competing phases and elements may have used any of our builds. Put on one zero, their energies agreed within 0.13 meV per atom in nine of ten, but about one magnetic run in fifty ended in another state."}, "notes": ["A learned potential took the relaxation's first steps, and DFT finished it. No distortion of lower symmetry was looked for, except any that an order of spins or orbitals brings, so the crystal may be unstable against one.", "The hull is built from a list of measured and predicted phases of these elements, in the same method. Most of those were relaxed by a learned potential and then loosely by DFT, which in a few left the potential's cell as it was.", "In our tests the cohesive energies of 22 transition metals missed by 0.4 eV per atom on average, and a compound carries its elements' errors in proportion.", "A label such as S1 counts that element's sites, in the structure's order.", "Our list of phases has no other structure of this formula, so none was compared."], "structure": {"cell": {"a": 6.077, "b": 10.516, "c": 6.757, "beta": 107.69}, "sites": [["Na", "4g", 0, 0.1676, 0], ["Ni", "2c", 0, 0, 0.5], ["Rh", "4h", 0, 0.3324, 0.5], ["S", "4i", 0.259, 0, 0.3144], ["S", "8j", 0.2242, 0.1617, 0.6847]], "relaxed_in": "r²SCAN", "before_relaxation": {"source": "a calculated one from the Alexandria database", "space_group": "C2/m", "cell": {"a": 6.148, "b": 10.64, "c": 6.781, "beta": 107.8}, "sites": [["Na", "4g", 0, 0.1669, 0], ["Ni", "2c", 0, 0, 0.5], ["Rh", "4h", 0, 0.3325, 0.5], ["S", "4i", 0.2599, 0, 0.3172], ["S", "8j", 0.2231, 0.1619, 0.6817]]}}, "values": {"formation_energy_eV_per_atom": -0.773, "energy_above_hull_meV_per_atom": 28, "cohesive_energy_eV_per_atom": 3.99, "band_gap_eV": 0.72, "gap_is_direct": false, "least_direct_gap_eV": 0.86, "density_g_per_cm3": 4.06, "volume_Å3_per_atom": 18.7, "magnetic_order": "none", "dimensions_of_bonding": 3, "is_polar": false, "nearest_neighbours_Å": {"Ni–S": 2.29, "Rh–S": 2.37, "Na–S": 2.84}, "neighbours": {"Na": "6 S (2 at 2.84, 2 at 2.86 and 2 at 2.90 Å) [NaS₆ octahedron, angles 73 to 105°]", "Ni": "6 S (2 at 2.29 and 4 at 2.30 Å) [NiS₆ octahedron, angles 84 to 96°]", "Rh": "6 S (2 at 2.37, 2 at 2.38 and 2 at 2.39 Å) [RhS₆ octahedron, angles 81 to 97°]", "S1": "1 Ni at 2.29 Å, 2 Rh at 2.39 Å and 2 Na at 2.84 Å", "S2": "1 Ni at 2.30 Å, 2 Rh at 2.37 and 2.38 Å and 2 Na at 2.86 and 2.90 Å"}, "shortest_distances_of_other_pairs_Å": {"Ni–Rh": 3.5, "Na–Na": 3.5, "Rh–Rh": 3.5, "Na–Rh": 3.8, "Na–Ni": 3.81}, "lowest_mixture_of_other_formulas": [{"formula": "NaRhS2", "space_group": "P-3m1", "share_of_atoms": 0.727, "formation_energy_eV_per_atom": -0.941, "structure_is_from": "Alexandria"}, {"formula": "NiS2", "space_group": "Pa-3", "share_of_atoms": 0.273, "formation_energy_eV_per_atom": -0.429, "structure_is_from": "the Materials Project"}], "energy_above_that_mixture_meV_per_atom": 28}, "notes_on_the_results": {"notes": ["Through its 6 S, Na shares edges with 3 Na, 2 Ni and 4 Rh, and corners with 2 Ni and 4 Rh. Through its 6 S, Ni shares edges with 4 Na and 6 Rh, and corners with 4 Na. Through its 6 S, Rh shares edges with 4 Na, 3 Ni and 3 Rh, and corners with 4 Na.", "The formation energy is relative to bcc Na, ferromagnetic fcc Ni, fcc Rh and orthorhombic S₈.", "No lower state came from starting with parallel spins.", "The band gap is indirect, from the zone-boundary point k = (0, 1, 0) to a point near k = (0.23, 0.8, 0.24). The least direct gap lies at a point near k = (0.23, 0.73, 0.24). Here k is in the reciprocal axes of the conventional cell.", "At its size, the gap in r²SCAN is typically 20 to 40% too narrow, by our tests, and can be under half the real one."]}, "run_times": {"relaxation_and_ground_state": ["The learned potential PET-OMat, first guess at the structure, which DFT may not use (11 atoms): 9 s on 4 vCPUs (AMD EPYC).", "r²SCAN single point, 5 runs (11 atoms): from 10 s (63 k-points, light settings) to 30 s (192 k-points) on 4 vCPUs (Intel Xeon), summing to 1.8 min.", "r²SCAN relaxation (11 atoms, 100 k-points, 5 steps): 8 s on 16 vCPUs (Intel Xeon).", "r²SCAN single point with band energies, 2 runs (11 atoms, 5×5×5 k-mesh): 6 s (bands at 197 k-points) and 14 s (bands at 93 k-points) on 16 vCPUs.", "r²SCAN single point with band energies (11 atoms, 5×5×5 k-mesh, bands at 17 k-points): 26 s on 4 vCPUs (Intel Xeon).", "Together these used 17 vCPU-minutes."]}}